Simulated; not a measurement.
{"formula": "Al2SbAs", "space_group": "P-4m2", "property": "a dopant's or impurity's charge states, levels and formation energy", "of": {"defect": "P on Sb's site"}, "series": ["Guests on Sb's site in Al2SbAs (P-4m2)", "P on Sb's site in different crystals"], "results": {"r²SCAN+rVV10": {"method": {"name": "r²SCAN+rVV10 supercell at one k-point, searched from several starting structures in PBEsol, corrected for its size, and set against HSE06's band edges, with the energies of the states that are stable or nearly so from a larger supercell of 96 atoms at four k-points", "program": "VASP 6.6.1 for the supercells and the alignment of the band edges, and our DFT code for the host's permittivities, gap in HSE06 and competing phases, with our own scripts for the search, the relaxations and the size correction", "known_error": "As it's run here, against 16 measured levels of s and p elements on a site (12 in Si or Ge), this method was 0.09 eV off on average, or 7% of the gap (34% at worst), where guessing mid-gap is 31% off. That passed our mark. It gave no value for 2 more. The tests of the method as it's run here weren't blind: the calculation, and our rules for which values count, were refined after results on those cases had been seen, though nothing was fitted to them. Formation energies were checked only for 8 interstitial 3d metals in Si, and were 0.43 eV (16%) from measured ones on average, and mostly too low.", "formation_energies": "They are VASP's, all raised by 0.04 eV, which is our DFT code's difference from it on single points at a charge of 0, each with its own elements. That is because VASP's PAW files here are lighter."}, "values": {"host_band_gap_in_HSE06_eV": 1.33, "stable_charges": [0], "transition_levels": [], "formation_energy_with_fermi_level_at_valence_band_top_eV": {"0": 0.07}, "formation_energy_with_fermi_level_in_mid_gap_eV": 0.07, "growth_for_these_energies": {"favours_the_defect": "most", "chemical_potentials_from_elements_at_0_K_eV": {"P": -1.46, "Sb": -0.48}, "in_equilibrium_with": ["the phases into which the crystal would decompose, in its place", "solid AlSb from the Materials Project", "solid AlP from the Materials Project"]}}, "bader_charges": {"method": "Bader's partition of r²SCAN+rVV10's density in our DFT code, on VASP's structures and spins, in units of e. They are usually much smaller than formal charges.", "by_the_cell's_charge": {"0": {"guest": -2.19, "atom_that_it_replaces": -1.91, "nearest_neighbours": [{"element": "Al", "count": 4, "mean_charge": 2.04, "in_the_perfect_crystal": 1.99}]}}}, "second_code": {"method": "Our DFT code repeated the stable states in r²SCAN+rVV10 as single points on VASP's structures and spins, with its own PAW files and its own energies of the elements. It then searched each for a lower electronic state, with the spin free and the atoms held. The structures, the band edges, any change in a larger supercell and any hydrogen-like estimate are taken from the first calculation, so those aren't checked.", "formation_energy_from_the_elements_in_mid_gap": {"VASP_eV": -0.95, "dft_eV": -0.91, "difference_as_percent": 4.1}, "search_by_charge": {"0": "It found no state more than 0.05 eV lower."}}}, "HSE06": {"method": {"name": "HSE06 supercell at one k-point, with the atoms relaxed from where r²SCAN+rVV10 left them after a search in PBEsol, and corrected for its size, with r²SCAN+rVV10's changes of energy in a larger supercell of 96 atoms at four k-points", "program": "Our DFT code, after the semilocal runs in VASP 6.6.1, with our own scripts for the search, the relaxations and the size correction", "known_error": "As it's run here, against 18 measured levels of s and p elements on a site (13 in Si or Ge), this method was 0.08 eV off on average, or 9% of the gap (36% at worst), and mostly too high, where guessing mid-gap is 32% off. That passed our mark. The tests of the method as it's run here weren't blind: the calculation, and our rules for which values count, were refined after results on those cases had been seen, though nothing was fitted to them."}, "values": {"host_band_gap_eV": 1.34, "stable_charges": [0], "transition_levels": []}}, "DD-RSH-CAM": {"method": {"name": "DD-RSH-CAM supercell at one k-point, with the atoms relaxed from where r²SCAN+rVV10 left them after a search in PBEsol, and corrected for its size, with r²SCAN+rVV10's changes of energy in a larger supercell of 96 atoms at four k-points", "program": "Our DFT code, after the semilocal runs in VASP 6.6.1, with our own scripts for the search, the relaxations and the size correction", "known_error": "As it's run here, against 16 measured levels of s and p elements on a site (13 in Si or Ge), this method was 0.10 eV off on average, or 10% of the gap (42% at worst), and mostly too high, where guessing mid-gap is 31% off. That passed our mark. It gave no value for 2 more. The tests of the method as it's run here weren't blind: the calculation, and our rules for which values count, were refined after results on those cases had been seen, though nothing was fitted to them."}, "values": {"host_band_gap_eV": 1.42, "stable_charges": [0], "transition_levels": []}}}, "agreement": "The functionals r²SCAN+rVV10, HSE06 and DD-RSH-CAM agree that this defect stays neutral, with no donor or acceptor level. These results aren't independent: the hybrids start from r²SCAN+rVV10's structures and spins, or from each other's, and try no other charge, and r²SCAN+rVV10 takes HSE06's band edges.", "formation_energy_from_the_elements_in_mid_gap": {"about": "The guest comes from its element at 0 K, and any atom that it replaces returns to its own, so no compound limits their chemical potentials. The Fermi level is in the middle of HSE06's gap, and each method has its own lowest charge there. The elements have r²SCAN's structures and magnetic orders in each method, but for weak moments and moves worth under 0.05 eV, and any change that r²SCAN found in a larger supercell is added in each. Unless it's noted otherwise, the r²SCAN and rev-vdW-DF2 values are VASP's, shifted by our DFT code's difference from it on single points in r²SCAN. The HSE06 value comes from the same code and supercells as its levels, with no dispersion forces. The rev-vdW-DF2 value comes from single points in VASP on r²SCAN's structures and spins, at each charge within 0.5 eV of the lowest in r²SCAN. HSE06's and rev-vdW-DF2's formation energies haven't been checked against measurements.", "r²SCAN+rVV10": {"program": "VASP, shifted towards our DFT code", "charge": 0, "energy_eV": -0.91}, "HSE06": {"program": "our DFT code", "charge": 0, "energy_eV": -0.87, "by_charge_with_fermi_level_at_valence_band_top_eV": {"0": -0.87}}, "rev-vdW-DF2": {"program": "VASP, shifted towards our DFT code", "charge": 0, "energy_eV": -1.05}, "agreement": {"on_the_sign": "they agree", "spread_eV": 0.18, "spread_as_percent_of_the_mean_size": 19}}, "explaining_quantities": {"about": "These are for the first supercell, and the charges that came out stable, except those whose energy is only an estimate. Each functional relaxes from the last one's structure, and stops once it's predicted to gain under 8 meV more (16 in r²SCAN, after its first step), so distances may be a few hundredths of an Å off its own minimum, or still the last one's. One k-point can split bonds that should be equal, by as much as 6% for a soft centre in a narrow gap, and so a splitting of that size doesn't show a real distortion. A guest's move off its site may be false too. Orbitals are Kohn–Sham ones at the supercell's one k-point, which misses the band edges, and count from that functional's own valence-band top with no correction for the cell's charge, so they aren't transition levels. The nearest atoms needn't all be bonded.", "host_band_edges_on_r²SCAN+rVV10's_structure_with_the_mean_potentials_aligned": {"r²SCAN+rVV10": {"valence_band_top_eV": 0.0, "conduction_band_bottom_eV": 1.02}, "HSE06": {"valence_band_top_eV": -0.25, "conduction_band_bottom_eV": 1.08}}, "host_static_permittivity_in_r²SCAN_principal_values": [11.1, 11.1, 11.2], "r²SCAN+rVV10": {"moments_and_shares": "within VASP's atomic spheres", "nearest_atoms_of_the_replaced_atom_Å": {"Al": [2.63, 2.63, 2.63, 2.63]}, "by_charge": {"0": {"no_atom_moved_in_this_functional": true, "nearest_atoms_Å": {"Al": [2.41, 2.41, 2.42, 2.42]}, "guest_off_its_site_Å": 0.01, "largest_move_of_a_host_atom_Å": 0.22, "the_cell's_moment_μB": 0, "highest_filled_orbital": {"eV": -0.3, "percent_on_the_guest": 0}, "lowest_empty_orbital": {"eV": 1.49, "percent_on_the_guest": 0}}}}, "HSE06": {"moments_and_shares": "Hirshfeld's and Voronoi's, in our DFT code", "nearest_atoms_of_the_replaced_atom_Å": {"Al": [2.62, 2.62, 2.63, 2.63]}, "by_charge": {"0": {"nearest_atoms_Å": {"Al": [2.42, 2.42, 2.42, 2.42]}, "guest_off_its_site_Å": 0.01, "largest_move_of_a_host_atom_Å": 0.21, "the_cell's_moment_μB": 0, "highest_filled_orbital": {"eV": -0.35, "percent_on_the_guest": 0}, "lowest_empty_orbital": {"eV": 1.84, "percent_on_the_guest": 1}}}}, "DD-RSH-CAM": {"moments_and_shares": "Hirshfeld's and Voronoi's, in our DFT code", "nearest_atoms_of_the_replaced_atom_Å": {"Al": [2.62, 2.62, 2.63, 2.63]}, "by_charge": {"0": {"no_atom_moved_in_this_functional": true, "nearest_atoms_Å": {"Al": [2.41, 2.41, 2.41, 2.41]}, "guest_off_its_site_Å": 0.01, "largest_move_of_a_host_atom_Å": 0.22, "the_cell's_moment_μB": 0, "highest_filled_orbital": {"eV": -0.35, "percent_on_the_guest": 0}, "lowest_empty_orbital": {"eV": 1.91, "percent_on_the_guest": 1}}}}}, "structure": {"host": {"relaxed_in": "r²SCAN+rVV10", "relaxed_by": "our DFT code", "cell": {"a": 4.179, "c": 5.918}, "sites": [["Al", "2g", 0, 0.5, 0.2691], ["Sb", "1a", 0, 0, 0], ["As", "1c", 0.5, 0.5, 0.5]], "starting_structure": "an ordered model of a disordered alloy, made by putting other elements into a structure from the Materials Project or the Crystallography Open Database and relaxing it with the learned potential PET-OMat"}, "defect_in_r²SCAN+rVV10": {"supercell_vectors_Å": [[-4.179, -8.358, -5.918], [4.179, -8.358, 5.918], [-8.358, 4.179, 5.918]], "the_16_nearest_atoms_from_the_guest_by_charge_Å": {"0": [["Al", 0.0, -1.93, 1.44], ["Al", 1.92, 0.0, -1.46], ["Al", -1.93, 0.0, -1.45], ["Al", -0.01, 1.94, 1.45], ["As", 2.05, 2.05, 2.9], ["As", 2.06, -2.05, -2.9], ["As", 2.06, -2.06, 2.9], ["As", -2.05, -2.06, 2.9], ["As", -2.05, 2.07, -2.9], ["As", -2.05, -2.06, -2.91], ["As", 2.06, 2.06, -2.9], ["As", -2.06, 2.06, 2.91], ["Sb", -4.13, 0.02, 0.03], ["Sb", 4.15, -0.01, -0.02], ["Sb", -0.02, -4.16, 0.0], ["Sb", 0.01, 4.16, 0.0]]}}}, "notes": {"on all the methods": ["Charges from +2 to −2 were calculated, in a supercell of 48 atoms whose images lie 11.1 Å apart. There, at one mean-value k-point, away from Γ, VASP relaxed 22 defect structures with PBEsol, and then, with r²SCAN+rVV10, the best at each charge that the defect held. A relaxation stops, often at its first step in the second functional, once it is predicted to gain under 4 meV more in the first or 8 meV in the second (16 after its first step), and that gain is counted. One that runs out of steps may have up to 50 meV left. The size correction (after Kumagai and Oba) uses a static permittivity of 11.1 to 11.2 by axis. Of the structures in PBEsol, 4 began from random distortions, at a charge of 0. Where PBEsol left other forms near the best there, the lowest few were relaxed in r²SCAN+rVV10 too. That stage found no clearly lower state that is counted.", "An electron that might trap itself beside it wasn't sought.", "Only the nearest neighbours are listed, so longer bonds may be left out.", "Every value leaves out spin–orbit coupling, which in r²SCAN+rVV10 narrows the host's gap by 0.17 eV (17%).", "The host was relaxed with its symmetry kept. On a coarser k-mesh that both codes took, VASP's gap with the supercell's PAW files differs from our DFT code's in HSE06 by +0.025 eV (+1.9%), and in DD-RSH-CAM by +0.101 eV (+7.2%). The conduction-band bottom is set by our DFT code's gap, so depths below it from VASP's cells would change by as much against VASP's own.", "DD-RSH-CAM's share of exact exchange comes from the electronic permittivity in r²SCAN, and wasn't made self-consistent. Fitted to the screening in the random-phase approximation on r²SCAN's bands, its inverse range is 1.17 Å⁻¹.", "The search can still miss a lower structure. In 91 settled defects of a random sample, twelve further random starting structures at each charge that they held lowered the least energy at some Fermi level by over 0.1 eV in 11, in r²SCAN's first supercell. The median of those falls was 0.4 eV (17% of the gap), and the largest 1.9 eV. Counting unstable charges too, 27 of 424 states fell by over 0.1 eV. This record's values include no such further random structures.", "To scale any error here, 0.1 eV is 7.5% of this crystal's gap in HSE06. The tests and other runs of ours that the methods' notes cite mostly used earlier builds of the programs."], "on r²SCAN+rVV10": ["Aligned by the mean electrostatic potential, HSE06's valence-band top lies 0.25 eV below r²SCAN+rVV10's, and its conduction-band bottom 0.06 eV above r²SCAN+rVV10's, whose gap is 1.02 eV with the supercell's settings. Unless it is said below, a deep level stays put while those edges move, so its depth changes by that edge's shift.", "With r²SCAN+rVV10, VASP also relaxed the states that are stable or nearly so in a larger supercell, of 96 atoms whose images lie 14.5 Å apart, and corrected them likewise. That changed their energies by −0.01 eV at 0. In that cell they and the perfect crystal were last relaxed with four k-points in place of one, which by itself changed their energies by up to 0.01 eV. The results include those changes, while the structures are the first cell's. Any other charge takes the change of the nearest one that was repeated. Counting from the valence-band top, the first cell alone gave no level in the gap.", "The defect is neutral at every Fermi level, with no level in the gap.", "At a charge of 0, it has 4 Al at 2.42 Å, where Sb had 4 Al at 2.63 Å.", "These energies put the crystal 37 meV per atom above its competing phases of other formulas, so it is taken as level with them, which narrows the chemical potentials' range or fixes them.", "With the Fermi level at the valence-band top, the formation energy is 2.71 eV at a charge of +2. By these runs that charge is never stable, and in a larger cell the defect may not keep it.", "The chemical potentials rest on energies at 0 K in r²SCAN+rVV10, by our DFT code, of the elements, the host and any competing phases, each relaxed within its symmetry and searched for lower magnetic states in small cells. Those phases were picked from lists of known and predicted crystals by earlier calculations and learned potentials' estimates, so one may have been missed. Unmeasured cells that seem to be only the host with a little of the guest weren't counted.", "The formation energy depends only on the difference between the two chemical potentials, and other pairs may give the same."], "on HSE06": ["Our DFT code then relaxed the perfect cell and two of the defect's structures in HSE06, on the same lattice but without dispersion forces. The perfect cell's atoms moved by up to 0.01 Å, which gained 0.01 eV, and the defect's structures were given the same moves beforehand. The valence-band top and the gap of 1.34 eV are HSE06's by our DFT code for the crystal's own cell, whose atoms were relaxed likewise, but on a k-mesh and with its symmetry kept. That widened the gap by 0.01 eV.", "At each structure's end our DFT code searched for a lower electronic state, with the net spin free. The atoms were held in that search, so it can miss a state that is lower only once they have moved. For the states that count it found none more than 0.03 eV lower.", "With r²SCAN+rVV10, VASP also relaxed the states that are stable or nearly so in a larger supercell, of 96 atoms whose images lie 14.5 Å apart, and corrected them likewise. That changed their energies by −0.01 eV at 0. In that cell they and the perfect crystal were last relaxed with four k-points in place of one, which by itself changed their energies by up to 0.01 eV. HSE06 wasn't run in that cell, and its energies at those charges are given the same changes. Any other charge takes the change of the nearest one that was repeated.", "The defect is neutral at every Fermi level, with no level found in the gap. No positive state was found to be stable in the gap. No negative state was found to be stable in the gap.", "Counting from the valence-band top, the study from r²SCAN+rVV10's energies, in HSE06's gap of 1.33 eV on r²SCAN's structure, has no level in the gap.", "At a charge of 0, it has 4 Al at 2.42 Å, where Sb had 4 Al at 2.62 Å.", "The defect's own relaxation in HSE06 gained 0.02 eV at +2 and 0.00 eV at 0."], "on DD-RSH-CAM": ["Our DFT code then relaxed the perfect cell and two of the defect's structures in DD-RSH-CAM, on the same lattice but without dispersion forces. The perfect cell's atoms moved by up to 0.01 Å, which gained 0.00 eV, and the defect's structures were given the same moves beforehand. The valence-band top and the gap of 1.42 eV are DD-RSH-CAM's by our DFT code for the crystal's own cell, whose atoms were relaxed likewise, but on a k-mesh and with its symmetry kept. That widened the gap by 0.01 eV. DD-RSH-CAM's share of exact exchange falls from 100% at short range to 11% at long range, which is the inverse of the crystal's electronic permittivity, and is half way between at 0.4 Å.", "At each structure's end our DFT code searched for a lower electronic state, with the net spin free. The atoms were held in that search, so it can miss a state that is lower only once they have moved. For the states that count it found none more than 0.03 eV lower.", "With r²SCAN+rVV10, VASP also relaxed the states that are stable or nearly so in a larger supercell, of 96 atoms whose images lie 14.5 Å apart, and corrected them likewise. That changed their energies by −0.01 eV at 0. In that cell they and the perfect crystal were last relaxed with four k-points in place of one, which by itself changed their energies by up to 0.01 eV. DD-RSH-CAM wasn't run in that cell, and its energies at those charges are given the same changes. Any other charge takes the change of the nearest one that was repeated.", "The defect is neutral at every Fermi level, with no level found in the gap. No positive state was found to be stable in the gap. No negative state was found to be stable in the gap.", "Counting from the valence-band top, the study from r²SCAN+rVV10's energies, in HSE06's gap of 1.3 eV, has no level in the gap.", "At a charge of 0, it has 4 Al at 2.41 Å, where Sb had 4 Al at 2.62 Å.", "The defect's own relaxation in DD-RSH-CAM gained 0.01 eV at +2 and 0.00 eV at 0."]}, "run_times": ["HSE06 single point, with a search for lower states, in our DFT code (48 atoms): 80 s on 8 vCPUs (AMD EPYC).", "HSE06 relaxation, with a search for lower states, in our DFT code, 3 runs (48 atoms): 55 to 258 s each on 8 vCPUs (AMD EPYC, Intel Xeon).", "HSE06 band edges of the host in our DFT code (4 atoms): 5 s on 16 vCPUs (AMD EPYC).", "HSE06 relaxation of the host's own cell in our DFT code (4 atoms): 9 s on 8 vCPUs (AMD EPYC).", "HSE06 band edges of the host in our DFT code (4 atoms): 7 s on 8 vCPUs (AMD EPYC).", "DD-RSH-CAM single point, with a search for lower states, in our DFT code (48 atoms): 116 s on 8 vCPUs (AMD EPYC).", "DD-RSH-CAM relaxation, with a search for lower states, in our DFT code, 3 runs (48 atoms): 111 to 280 s each on 8 vCPUs (AMD EPYC, Intel Xeon).", "DD-RSH-CAM band edges of the host in our DFT code (4 atoms): 6 s on 16 vCPUs (AMD EPYC).", "DD-RSH-CAM relaxation of the host's own cell in our DFT code (4 atoms): 16 s on 8 vCPUs (Intel Xeon).", "DD-RSH-CAM band edges of the host in our DFT code (4 atoms): 11 s on 8 vCPUs (AMD EPYC).", "HSE06 single point of a reference in our DFT code, 2 runs (2 to 4 atoms): 9 to 18 s each on 8 vCPUs (AMD EPYC).", "r²SCAN+rVV10 single point, with a search for lower states, in our DFT code, 2 runs (48 atoms): 30 to 41 s each on 8 vCPUs (AMD EPYC, Intel Xeon).", "r²SCAN+rVV10 single point of a reference in our DFT code, 2 runs (2 to 4 atoms): 6 to 18 s each on 8 vCPUs (Intel Xeon)."]}